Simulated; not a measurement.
{"formula": "FePt5", "space_group": "Cmmm", "property": "surface energy and work function", "of": {"face": "(1 3 1)", "termination": "FePt5, with FePt5 at 2.26 Å beneath it as cut"}, "method": {"name": "r²SCAN on a slab", "program": "dft", "known_error": "In our r²SCAN tests on four faces of Fe and Ni, work functions were 0.25 to 1.0 eV too low, and Fe's mean surface energy matched measurement; other magnets' are untested."}, "notes": ["The slab was started in the crystal's magnetic order, and no other was tried at the face.", "The surface stress is rough: in our test on one face of a metal, it went from 0.8 to 1.9 N/m with the mesh and the thickness.", "The moments are sizes, for each element's outermost atoms, however deep those lie. Each is within a sphere whose radius is about 0.4 of its atom's shortest bond, so a change in that bond at the face changes the value by that alone.", "The cut breaks 30.3 Pt–Pt (2.71 to 2.87 Å) and 15.1 Fe–Pt (2.69 to 2.76 Å) bonds per nm², for the two new faces together.", "The slab is bare and stoichiometric. A learned potential (PET-OMat) chose its cut and starting positions, from which r²SCAN relaxed it. A reconstruction may have been missed, and no other thickness was tried.", "The values leave out spin–orbit coupling.", "The remaining notes are on the crystal's structure and ground state.", "r²SCAN can give a metal moments that are too large, or that the real one lacks, and can choose the wrong order."], "structure": {"cell": {"a": 3.888, "b": 11.696, "c": 3.931}, "sites": [["Fe", "2a", 0, 0, 0], ["Pt", "2c", 0.5, 0, 0.5], ["Pt", "4i", 0, 0.3404, 0], ["Pt", "4j", 0, 0.1646, 0.5]], "relaxed_in": "r²SCAN", "starting_structure": "a calculated one from the Open Quantum Materials Database", "slab": {"atoms": 30, "thickness_A": 11.3, "surface_cell": {"a": 5.53, "b": 7.31, "gamma": 101.3}}}, "values": {"surface_energy_J_per_m2": 1.76, "work_function_eV": 5.44, "tensile_surface_stress_averaged_over_directions_N_per_m": 4.1, "outer_atoms_move_out_from_slab_middle_A": {"Pt": -0.01, "Fe": -0.1}, "moment_within_spheres_of_topmost_atoms_μB": {"Pt": 0.28, "Fe": 3.59}, "their_moment_within_spheres_in_the_crystal_μB": {"Pt": 0.38, "Fe": 3.56}}, "ground_state": {"method": "r²SCAN", "program": "dft", "energy_above_hull_meV_per_atom": 0, "magnetic_order": "ferromagnetic"}, "run_times": {"this_property": ["The learned potential PET-OMat, first guess at the structure, which DFT may not use (6 atoms): 6 s on 4 vCPUs (AMD EPYC).", "The learned potential PET-OMat, screening and relaxations of candidate slabs, 3 runs (at most 96 atoms): from 17 s (1 face) to 2.3 min (13 faces) on 16 vCPUs (AMD EPYC), summing to 3.5 min.", "r²SCAN relaxation in a fixed cell (30 atoms, 35 k-points, spin-polarised, cell with vacuum, 4 steps): 6 s on one H100 GPU.", "r²SCAN relaxation in a fixed cell (12 atoms, 100 k-points, spin-polarised, cell with vacuum, 5 steps): 44 s on 4 vCPUs (AMD EPYC 9R45).", "r²SCAN single point (30 atoms, 80 k-points, spin-polarised, cell with vacuum): 6 s on one H100 GPU.", "r²SCAN single point, 3 runs (spin-polarised): from 77 s (6 atoms, 2,352 k-points) to 3.1 min (12 atoms, 196 k-points, cell with vacuum) on 4 vCPUs (Intel Xeon), summing to 6.6 min.", "r²SCAN relaxation in a fixed cell (18 atoms, 60 k-points, spin-polarised, cell with vacuum, 4 steps): 70 s on 16 vCPUs (AMD EPYC).", "r²SCAN single point, 2 runs (spin-polarised): 26 s (6 atoms, 3,332 k-points) and 82 s (18 atoms, 196 k-points, cell with vacuum) on 16 vCPUs (AMD EPYC).", "Together these used 2.2 vCPU-hours and 12 s of an H100.", "These runs were for 3 cuts of its faces together."]}}